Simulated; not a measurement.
{"conductor": "Ir (fcc)", "boundary": "Σ3 (44-5)/(-2-27)[1-10] asymmetric tilt boundary", "disorientation_deg": 60.0, "series": ["The resistance of grain boundaries in Ir (fcc): the misorientation of the (111) twin, on other planes through [1-10]", "The resistance of the Σ3 (44-5)/(-2-27)[1-10] asymmetric tilt boundary in cubic conductors"], "method": "Landauer transmission at zero bias between two semi-infinite perfect crystals, from plane-wave PAW DFT in our DFT code, in r²SCAN, PBEsol, LAK (the meta-GGA of Lebeda, Aschebrock and Kümmel) and PBEsol+SOC (with spin–orbit coupling), all on one structure. The junction's potential comes from a slab of 233 atoms, with about 15 Å or more of each crystal, k-points that span 38 Å or more, a Gaussian smearing of 0.1 eV and no search for lower electronic states. Each crystal's potential comes from a bulk run of its own. The plane waves fade out smoothly around 570 eV in r²SCAN, 330 eV in PBEsol, 570 eV in LAK and 330 eV in PBEsol+SOC. The conductance per area, G, is averaged over the electrons' energies at 300 K, with the atoms at rest, and is summed over 395 inequivalent k-points in r²SCAN, which the program refined. With G₁ and G₂ the perfect crystals' ballistic conductances, the specific resistance is 1/G − (1/G₁ + 1/G₂)/2, a formula that takes the arriving electrons' directions to be randomised. 1 fΩ m² is 10⁻¹⁵ Ω m². In r²SCAN, PBEsol, LAK and PBEsol+SOC we left out the program's second self-consistent run, at 300 K and on refined k-points.", "structure_found_by": "The clean boundary is flat, ordered and at 0 K. 7,488 trials on interatomic potentials, ranked by the learned potential PET-MAD, proposed its forms. r²SCAN relaxed the best in a periodic bicrystal, whose boundaries are about 17 Å apart, and this is the lowest that ended soundly, or the simplest that ties with it. It was then set between two perfect crystals at r²SCAN's lattice, which were held at the offset of that bicrystal's grains, and r²SCAN relaxed the 30 Å between them again, in a slab with about 7 Å or more of each.", "tests": "On 15 ordered grain boundaries in 11 conductors, 25 Å of each crystal in the slab changed the resistance by at most 0.5%. Relaxing a region about 10 Å thicker around each of those boundaries changed its resistance by at most 2%. As a second code, SIESTA with TBtrans repeated 200 of our smaller ordered boundaries in PBEsol, on the same structures and by the same formula. Of those, 95 had a guest, and 183 were drawn at random. It gave no result on 2 more. Our DFT code's whole resistance differed from SIESTA's by a median 1.3%, and by at most 20%.", "lab_check": "This method missed its lab check. As a share of what measured polycrystals show for each boundary crossed, which is itself uncertain by up to twofold, the median resistance of clean coincidence boundaries was about 90% in Al, 20% in Cu and 20% in Ni. Against less certain measurements it was about 50% in Au and 80% in Mo. Aluminium's coherent twin resisted 9 times as much as in its one measurement, in each of two programs. Earlier studies by this method missed too, as real boundaries in bulk metals resisted more than the calculated ones.", "results": {"r²SCAN": {"specific_resistance_fOhm_m2": 0.56, "conductance_per_fOhm_m2": 0.9383, "perfect_crystal's_ballistic_conductance_per_fOhm_m2": {"lower grain": 1.91, "upper grain": 2.05}, "percent_of_channels_reflected": {"lower grain": 50.9, "upper grain": 54.2}, "percent_that_must_reflect_for_want_of_a_channel_at_the_same_wavevector_of_this_cell": {"lower grain": 1.0, "upper grain": 8.0}, "program's_estimate_of_the_k_sum's_error_in_the_conductance_percent": 0.7}, "PBEsol": {"specific_resistance_fOhm_m2": 0.549, "conductance_per_fOhm_m2": 0.9518, "perfect_crystal's_ballistic_conductance_per_fOhm_m2": {"lower grain": 1.93, "upper grain": 2.06}, "percent_of_channels_reflected": {"lower grain": 50.7, "upper grain": 53.8}, "percent_that_must_reflect_for_want_of_a_channel_at_the_same_wavevector_of_this_cell": {"lower grain": 1.0, "upper grain": 8.0}, "program's_estimate_of_the_k_sum's_error_in_the_conductance_percent": 0.7}, "LAK": {"specific_resistance_fOhm_m2": 0.585, "conductance_per_fOhm_m2": 0.9094, "perfect_crystal's_ballistic_conductance_per_fOhm_m2": {"lower grain": 1.88, "upper grain": 2.02}, "percent_of_channels_reflected": {"lower grain": 51.6, "upper grain": 54.9}, "percent_that_must_reflect_for_want_of_a_channel_at_the_same_wavevector_of_this_cell": {"lower grain": 1.0, "upper grain": 8.0}, "program's_estimate_of_the_k_sum's_error_in_the_conductance_percent": 0.7}, "PBEsol+SOC": {"specific_resistance_fOhm_m2": 0.595, "conductance_per_fOhm_m2": 0.8887, "perfect_crystal's_ballistic_conductance_per_fOhm_m2": {"lower grain": 1.83, "upper grain": 1.95}, "percent_of_channels_reflected": {"lower grain": 51.4, "upper grain": 54.3}, "percent_that_must_reflect_for_want_of_a_channel_at_the_same_wavevector_of_this_cell": {"lower grain": 2.0, "upper grain": 8.0}, "program's_estimate_of_the_k_sum's_error_in_the_conductance_percent": 0.7}}, "range_across_methods_as_percent_of_their_mean": 8.0, "resistivity_that_one_such_boundary_across_a_line_every_10_nm_would_add_uOhm_cm": {"r²SCAN": 5.6, "PBEsol": 5.49, "LAK": 5.85, "PBEsol+SOC": 5.95}, "copper_calculated_likewise": {"boundary": "Σ3 (44-5)/(-2-27)[1-10] asymmetric tilt boundary", "specific_resistance_fOhm_m2": {"r²SCAN": 0.12, "PBEsol": 0.121, "LAK": 0.123}, "this_boundary's_over_that": {"r²SCAN": 4.7, "PBEsol": 4.5, "LAK": 4.8}}, "the_boundary": {"about": "In r²SCAN, for the clean boundary in the periodic bicrystal. A bond joins atoms within 3.28 Å. An atom is disturbed if its neighbours lie, as a root mean square, over a tenth of the shortest bond from their places in either grain.", "lattice_constants_A": [3.845, 3.845, 3.845], "energy_J_m2": 1.431, "excess_volume_A3_per_A2": 0.23, "repeat's_area_A2": 55.8, "the_boundary's_plane_is": "no mirror or glide plane", "disturbed_atoms_per_nm2": 41.2, "net_bonds_missing_per_nm2": 19.7, "shortest_distances_A": {"bicrystal": {"Ir–Ir": 2.52}, "bulk": {"Ir–Ir": 2.72}}}, "its_electrons": {"method": "r²SCAN", "percent_reflected_at_0.15_eV_below_the_Fermi_level_at_it_and_0.15_eV_above": [53, 53, 52], "least_and_most_Bader_charge_e": {"between_the_crystals": {"Ir": [-0.05, 0.04]}, "in_the_lower_crystal": {"Ir": 0.0}}}, "structure": {"repeat_in_the_plane_A": [[2.7188, 0.0, 0.0], [0.0, 20.5266, 0.0]], "lower_crystal": {"fills_the_heights_below_A": 2.223, "vectors_A": [[-2.7188, 0.0, 0.0], [0.0, -20.5266, 0.0], [1.3594, 2.3408, 0.2546]], "atoms_A": [["Ir", 0.0, 10.263, 8.462]]}, "atoms_between_A": [["Ir", 0.0, 15.666, 2.357], ["Ir", 1.359, 18.005, 2.605], ["Ir", 0.0, 20.347, 2.859], ["Ir", 1.359, 2.165, 3.12], ["Ir", 0.0, 4.503, 3.374], ["Ir", 1.359, 6.844, 3.628], ["Ir", 0.0, 9.185, 3.885], ["Ir", 1.359, 11.523, 4.136], ["Ir", 0.0, 13.861, 4.389], ["Ir", 1.359, 16.203, 4.642], ["Ir", 0.0, 18.546, 4.894], ["Ir", 1.359, 0.362, 5.147], ["Ir", 0.0, 2.705, 5.412], ["Ir", 1.359, 5.049, 5.666], ["Ir", 0.0, 7.387, 5.925], ["Ir", 1.359, 9.726, 6.18], ["Ir", 0.0, 12.061, 6.429], ["Ir", 1.359, 14.405, 6.681], ["Ir", 0.0, 16.744, 6.932], ["Ir", 1.359, 19.084, 7.18], ["Ir", 0.0, 0.903, 7.44], ["Ir", 1.359, 3.247, 7.709], ["Ir", 0.0, 5.585, 7.959], ["Ir", 1.359, 7.927, 8.221], ["Ir", 0.0, 10.264, 8.483], ["Ir", 1.359, 12.599, 8.712], ["Ir", 0.0, 14.94, 8.964], ["Ir", 1.359, 17.287, 9.229], ["Ir", 0.0, 19.625, 9.458], ["Ir", 1.359, 1.444, 9.724], ["Ir", 0.0, 3.793, 10.012], ["Ir", 1.359, 6.119, 10.252], ["Ir", 0.0, 8.453, 10.516], ["Ir", 1.359, 10.791, 10.792], ["Ir", 0.0, 13.141, 10.995], ["Ir", 1.359, 15.481, 11.244], ["Ir", 0.0, 17.819, 11.515], ["Ir", 1.359, 20.159, 11.732], ["Ir", 0.0, 1.982, 12.0], ["Ir", 1.359, 4.325, 12.307], ["Ir", 0.0, 6.644, 12.558], ["Ir", 1.359, 9.004, 12.812], ["Ir", 0.0, 11.354, 13.07], ["Ir", 1.359, 13.667, 13.265], ["Ir", 0.0, 16.026, 13.561], ["Ir", 1.359, 18.336, 13.803], ["Ir", 0.0, 0.16, 13.993], ["Ir", 1.359, 2.534, 14.29], ["Ir", 0.0, 4.881, 14.687], ["Ir", 1.359, 7.201, 14.818], ["Ir", 0.0, 9.576, 15.114], ["Ir", 1.359, 11.904, 15.409], ["Ir", 0.0, 14.22, 15.525], ["Ir", 1.359, 16.511, 15.824], ["Ir", 1.359, 19.696, 16.073], ["Ir", 0.0, 1.436, 16.349], ["Ir", 1.359, 3.626, 16.718], ["Ir", 0.0, 7.794, 17.046], ["Ir", 1.359, 10.06, 17.375], ["Ir", 0.0, 17.977, 17.515], ["Ir", 1.359, 13.548, 17.664], ["Ir", 0.0, 5.393, 17.886], ["Ir", 0.0, 20.485, 18.397], ["Ir", 1.359, 16.01, 18.625], ["Ir", 0.0, 11.64, 18.976], ["Ir", 0.0, 2.641, 19.1], ["Ir", 1.359, 7.25, 19.255], ["Ir", 1.359, 18.6, 19.724], ["Ir", 0.0, 14.109, 19.925], ["Ir", 1.359, 9.688, 20.166], ["Ir", 0.0, 5.185, 20.422], ["Ir", 1.359, 0.702, 20.567], ["Ir", 0.0, 16.629, 20.934], ["Ir", 1.359, 12.184, 21.256], ["Ir", 0.0, 7.722, 21.474], ["Ir", 1.359, 3.184, 21.519], ["Ir", 0.0, 19.236, 21.94], ["Ir", 1.359, 14.693, 22.237], ["Ir", 0.0, 10.202, 22.478], ["Ir", 1.359, 5.693, 22.689], ["Ir", 0.0, 1.213, 22.89], ["Ir", 1.359, 17.229, 23.193], ["Ir", 0.0, 12.724, 23.512], ["Ir", 1.359, 8.219, 23.76], ["Ir", 0.0, 3.703, 23.897], ["Ir", 1.359, 19.76, 24.216], ["Ir", 0.0, 15.254, 24.504], ["Ir", 1.359, 10.732, 24.756], ["Ir", 0.0, 6.231, 24.984], ["Ir", 1.359, 1.745, 25.204], ["Ir", 0.0, 17.78, 25.492], ["Ir", 1.359, 13.269, 25.783], ["Ir", 0.0, 8.755, 26.038], ["Ir", 1.359, 4.248, 26.226], ["Ir", 0.0, 20.293, 26.505], ["Ir", 1.359, 15.795, 26.779], ["Ir", 0.0, 11.281, 27.041], ["Ir", 1.359, 6.771, 27.28], ["Ir", 0.0, 2.278, 27.511], ["Ir", 1.359, 18.314, 27.787], ["Ir", 0.0, 13.808, 28.059], ["Ir", 1.359, 9.298, 28.313], ["Ir", 0.0, 4.793, 28.534], ["Ir", 1.359, 0.305, 28.798], ["Ir", 0.0, 16.332, 29.066], ["Ir", 1.359, 11.825, 29.328], ["Ir", 0.0, 7.314, 29.575], ["Ir", 1.359, 2.818, 29.817], ["Ir", 0.0, 18.852, 30.081], ["Ir", 1.359, 14.348, 30.343], ["Ir", 0.0, 9.842, 30.593], ["Ir", 1.359, 5.337, 30.834], ["Ir", 0.0, 0.842, 31.092], ["Ir", 1.359, 16.868, 31.354], ["Ir", 0.0, 12.363, 31.613]], "upper_crystal": {"fills_the_heights_above_A": 31.739, "vectors_A": [[2.7188, 0.0, 0.0], [0.0, 20.5266, 0.0], [-1.3594, -4.5014, 0.2546]], "atoms_A": [["Ir", 0.0, -2.761, 25.5]]}}, "run_times": ["r²SCAN relaxation between two leads, in our DFT code (169 atoms): 44 s on one H100.", "r²SCAN transmission in our DFT code (233 atoms): 385 s on one H100.", "PBEsol transmission in our DFT code (233 atoms): 354 s on one H100.", "LAK transmission in our DFT code (233 atoms): 378 s on one H100.", "PBEsol+SOC transmission in our DFT code (233 atoms): 2,563 s on one H100."]}